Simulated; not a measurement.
{"formula": "MoH2Br8", "space_group": "C2/m", "property": "spin–orbit splittings at the band edges", "method": {"name": "r²SCAN with spin–orbit coupling", "program": "dft", "known_error": "In our tests on 11 semiconductors with no atom heavier than tellurium, r²SCAN's split-off energies were typically 5% under the measured ones (in Carrier and Wei, arXiv:cond-mat/0403409), while its gaps are usually too narrow, and its spin splittings have had only one test against measurement (Sakano et al., arXiv:1205.3005)."}, "notes": ["The bands, and so the gap, were made self-consistent with spin–orbit coupling, with no atom moved.", "The crystal has an inversion, which with time reversal keeps every level twofold, so no band's spins are split.", "Coordinates of k are in the reciprocal axes of the conventional cell."], "caution": "The crystal's structure or ground state is in some doubt; see the notes after the results.", "values": {"r²SCAN_gap_without_the_coupling_eV": 0.54, "r²SCAN_gap_with_the_coupling_eV": 0.4, "valence_top_at": "Γ", "conduction_bottom_at": "zone-boundary point k = (0.5, 0.5, 0)", "valence_spin_splitting_meV": 0, "valence_spin_splitting_coefficient_α_eV_Å": 0, "conduction_spin_splitting_meV": 0, "conduction_spin_splitting_coefficient_α_eV_Å": 0}, "structure": {"cell": {"a": 11.637, "b": 7.659, "c": 8.691, "beta": 131.51}, "sites": [["Mo", "2a", 0, 0, 0], ["H", "4i", 0.2912, 0, 0.5476], ["Br", "4i", -0.0283, 0, 0.6884], ["Br", "4i", 0.4565, 0, 0.6775], ["Br", "8j", 0.1975, 0.2266, 0.1541]], "relaxed_in": "r²SCAN+rVV10", "starting_structure": "a calculated one from the Alexandria database"}, "ground_state": {"method": "r²SCAN+rVV10", "program": "dft", "energy_above_hull_meV_per_atom": 28, "magnetic_order": "none"}, "notes_on_the_results": {"notes": ["Without the coupling, neither edge is a threefold level that lies clear of the other bands, so no split-off energy is given.", "The remaining notes are on the crystal's structure and ground state.", "The crystal's relaxation moved far from the starting structure.", "In our tests on crystals of molecules, so narrow a gap in r²SCAN+rVV10 was typically 25 to 40% narrower than HSE06's."]}, "run_times": {"this_property": ["r²SCAN single point, 2 runs (11 atoms): 10 s (32 k-points) and 21 s (150 k-points) on 4 vCPUs (Intel Xeon).", "r²SCAN single point with band energies (11 atoms, 72 k-points, bands at 113 k-points): 8 s on 16 vCPUs (Intel Xeon).", "r²SCAN single point with band energies (11 atoms, 72 k-points, bands at 39 k-points): 11 s on 4 vCPUs (Intel Xeon).", "r²SCAN+SOC single point with band energies (11 atoms, 48 k-points, with a search for the band edges over many further k-points): 16 s on 16 vCPUs (Intel Xeon).", "Together these used 9.2 vCPU-minutes."]}}